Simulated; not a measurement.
{"molecule": "Co(CO)2(NO)(NMe3)", "what": "The cross section and rate for the ionisation of dicarbonyl(nitrosyl)(trimethylamine)cobalt by electrons, with its polarisability, in the gas", "formula": "C5H9CoN2O3", "ligands": {"CO": "carbonyl", "NO": "nitrosyl", "NMe3": "trimethylamine"}, "about": "Each species is calculated as one molecule in vacuum, in its lowest form found. Molecules are chosen to fill series, and some have never been made.", "series": ["The ions of Co(CO)2(NO)L (L neutral), in the gas"], "method": {"structure": "The lowest form found of the neutral, a singlet, from starts that the learned potential OrbMol-v2 proposed. It was relaxed in ωB97X-D3(BJ), in PySCF.", "cross_section": "The binary-encounter-Bethe (BEB) model of Kim and Rudd (Phys. Rev. A 50, 3954), a formula with no fitted constant, on the binding and kinetic energies of Hartree–Fock orbitals from PySCF 2.15.1. Those are in def2-TZVP. The level with the largest share (73%) of the orbital that ωB97X-D3(BJ)'s ion lacks is moved to ωB97M-V's vertical ionisation energy, as is any that lies above that, and the others keep Hartree–Fock's energies, which are often too deep. The rates depend strongly on those levels, so they're rougher than the peak. It's the total over all the ions that a collision gives, but leaves out excitation followed by autoionisation. Orbitals of like energies are listed together. Atoms beyond Ne have that basis uncontracted, and SBKJC core potentials, after Huo and Kim (Chem. Phys. Lett. 319, 576). Ionisation from those cores is left out.", "on_G₀W₀'s_levels": "The same sum, on ωB97X-D3(BJ)'s orbitals in that basis, with their binding energies from PySCF's G₀W₀ (density-fitted, by analytic continuation), and with no level moved. Each estimates a band of the photoelectron spectrum, without spin–orbit coupling, though beyond about 20 eV a real band often breaks up into satellites. Levels that DFT puts deeper than 40 eV only keep DFT's energies, and are marked so. A level's make-up is Löwdin's, in the free atoms' orbitals. Each spin has levels of its own, which only roughly stand for the ion's multiplets.", "dipole_and_polarisability": "ωB97M-V without its VV10 term, in PySCF, with all electrons in x2c-TZVPPall and diffuse functions. The polarisability is the electronic part alone, from the dipole in small static fields."}, "checks_against_measurements": ["On 1 measured peak cross section of a transition metal's compound, BEB on Hartree–Fock's levels is off by 0.30 Å² (2.0%), but that is too few to judge. BEB on G₀W₀'s levels is off by 9.7%.", "The rates, and the cross sections away from the peak, aren't checked.", "On 23 measured first photoelectron bands of transition metals' compounds (mostly closed shells), G₀W₀ is off by a mean of 0.25 eV (2.6%) and at most 0.7 eV, which passes the limit of 5% that was set beforehand. Their deeper levels aren't checked.", "On 16 measured polarisabilities (of hydrides, halides, three metallocenes and OsO4), ωB97M-V is off by a mean of 0.31 Å³ (3.6%), which passes the limit of 6% that was set beforehand, as do its trends. It had no case like this one, so this counts as unchecked."], "doubts": ["Some of these results are doubtful; see the notes after them."], "vertical_ionisation_energy_eV": {"ωB97M-V": 7.12, "PBE0-D3(BJ)": 7.22, "r²SCAN-D4": 7.43, "B2GP-PLYP-D3(BJ)": 7.85}, "Hartree–Fock_orbitals_[binding_eV,kinetic_eV,electrons]": [[6.8, 58.7, 1, "moved to the ionisation energy"], [9.2, 73.0, 2, "moved to the ionisation energy"], [11.6, 62.9, 1], [12.1, 53.1, 1], [12.6, 75.1, 1], [12.9, 57.5, 1], [13.3, 165.1, 1], [13.6, 180.0, 1], [14.0, 115.1, 1], [14.1, 90.0, 1], [14.7, 37.3, 4], [15.1, 29.7, 2], [15.9, 53.0, 1], [15.9, 80.0, 2], [16.0, 29.6, 2], [16.3, 104.2, 1], [16.7, 60.0, 1], [16.7, 67.4, 1], [17.0, 53.3, 1], [17.0, 81.7, 1], [17.3, 54.2, 2], [17.5, 112.3, 2], [17.8, 63.3, 1], [18.0, 56.5, 1], [18.3, 34.7, 1], [18.3, 46.2, 5], [18.6, 53.8, 2], [18.7, 122.0, 1], [19.4, 38.1, 1], [19.4, 48.4, 1], [19.5, 134.2, 1], [20.1, 141.0, 1], [21.9, 89.6, 1], [22.0, 73.9, 2], [22.4, 63.8, 1], [22.6, 85.1, 1], [23.2, 39.2, 2], [26.3, 72.1, 1], [26.9, 36.9, 4], [34.8, 46.4, 2], [38.5, 72.5, 1], [40.9, 77.4, 5], [76.7, 113.5, 3], [85.6, 116.1, 2], [86.9, 116.6, 1], [120.7, 60.0, 1], [128.5, 61.0, 1], [307.9, 436.0, 10], [424.5, 601.9, 4], [561.2, 794.4, 6]], "BEB_cross_section_Å²": {"8 eV": 0.223, "10 eV": 0.747, "12 eV": 1.22, "15 eV": 2.14, "20 eV": 5.11, "30 eV": 11.3, "50 eV": 17.5, "70 eV": 19.7, "100 eV": 20.2, "200 eV": 17.4, "500 eV": 11.0, "1000 eV": 6.9}, "its_peak": {"eV": 94, "Å²": 20.2}, "BEB_rate_coefficient_for_Maxwellian_electrons_m³_per_s": {"kT = 2 eV": {"value": 8e-16, "with_the_methods'_highest_and_lowest_ionisation_energies": [5.1e-16, 8e-16]}, "kT = 3 eV": {"value": 4.2e-15, "with_the_methods'_highest_and_lowest_ionisation_energies": [3.2e-15, 4.2e-15]}, "kT = 5 eV": {"value": 2.2e-14, "with_the_methods'_highest_and_lowest_ionisation_energies": [1.9e-14, 2.2e-14]}, "kT = 10 eV": {"value": 1.2e-13, "with_the_methods'_highest_and_lowest_ionisation_energies": [1.1e-13, 1.2e-13]}}, "on_G₀W₀'s_levels": {"G₀W₀_levels_[binding_eV,kinetic_eV,electrons,make-up]": [[7.4, 89.5, 2, "34% N 2p, 32% O 2p"], [7.5, 151.9, 1, "66% Co 3d"], [8.2, 165.0, 2, "70% Co 3d"], [8.3, 131.5, 1, "43% Co 3d, 29% N 2p"], [8.3, 148.2, 1, "68% Co 3d"], [8.5, 163.4, 1, "65% Co 3d"], [9.2, 187.4, 2, "85% Co 3d"], [10.8, 52.9, 1, "53% N 2p, 21% H 1s"], [11.1, 103.8, 1, "39% Co 3d, 27% N 2p"], [13.7, 36.3, 4, "50% C 2p, 30% H 1s"], [14.0, 53.7, 2, "42% O 2p, 36% N 2p"], [14.1, 30.5, 2, "57% C 2p, 40% H 1s"], [14.5, 59.9, 1, "34% C 2s, 29% C 2p"], [14.6, 90.1, 1, "32% Co 3d, 22% C 2s"], [14.8, 31.9, 4, "55% C 2p, 31% H 1s"], [15.1, 70.2, 1, "36% O 2p"], [15.4, 56.0, 2, "41% O 2p, 21% N 2p"], [15.7, 54.9, 8, "63% O 2p, 26% C 2p"], [15.7, 61.8, 2, "48% O 2p, 22% C 2p"], [16.3, 64.3, 1, "37% O 2p, 22% N 2p"], [16.8, 33.2, 4, "48% C 2p, 22% H 1s"], [17.3, 33.8, 2, "41% C 2p, 21% N 2p"], [18.8, 70.1, 3, "51% O 2p, 21% C 2s"], [19.0, 64.4, 1, "43% O 2p, 24% C 2s"], [19.9, 68.7, 1, "33% N 2s"], [20.6, 41.3, 2, "34% H 1s, 22% C 2s"], [21.6, 74.4, 1, "40% N 2s, 22% O 2s"], [23.7, 37.9, 4, "47% C 2s, 30% H 1s"], [29.5, 47.2, 2, "44% N 2s, 26% C 2s"], [33.7, 75.0, 1, "48% O 2s, 26% N 2s"], [34.7, 78.4, 5, "56% O 2s"], [67.1, 113.8, 3, "99% Co 3p", "DFT's"], [69.6, 114.9, 3, "99% Co 3p", "DFT's"], [105.3, 60.0, 1, "97% Co 3s", "DFT's"], [107.6, 60.4, 1, "97% Co 3s", "DFT's"], [281.6, 435.5, 10, "99% C 1s", "DFT's"], [394.1, 601.5, 4, "100% N 1s", "DFT's"], [524.8, 793.7, 6, "100% O 1s", "DFT's"]], "BEB_cross_section_Å²": {"8 eV": 0.0923, "10 eV": 0.73, "12 eV": 1.51, "15 eV": 2.89, "20 eV": 7.39, "30 eV": 15.0, "50 eV": 22.1, "70 eV": 24.3, "100 eV": 24.7, "200 eV": 21.1, "500 eV": 13.3, "1000 eV": 8.3}, "its_peak": {"eV": 90, "Å²": 24.8}, "BEB_rate_coefficient_for_Maxwellian_electrons_m³_per_s": {"kT = 2 eV": 8.6e-16, "kT = 3 eV": 5.2e-15, "kT = 5 eV": 3e-14, "kT = 10 eV": 1.5e-13}, "agreement": "Its first level, at 7.38 eV, is 4% above ωB97M-V's vertical ionisation energy without its spin–orbit shift. Its peak is 23% above that on Hartree–Fock's levels, and its rate at kT = 3 eV is 23% above theirs."}, "in_ωB97M-V": {"dipole_moment_D": 4.98, "mean_polarisability_Å³": 18.3}, "atoms_in_ωB97X-D3(BJ)_Å": "Co 0.000 0.000 0.000; C -1.787 0.334 -0.245; O -2.886 0.571 -0.447; C 0.504 1.302 1.191; O 0.836 2.145 1.886; N 0.989 -0.330 -1.362; O 1.663 -0.545 -2.303; C 1.301 -2.030 1.672; N -0.079 -1.710 1.274; C -0.633 -2.825 0.489; C -0.901 -1.491 2.471; H 1.334 -2.949 2.288; H 1.721 -1.197 2.251; H 1.917 -2.175 0.774; H -1.661 -2.587 0.185; H -0.640 -3.761 1.079; H -0.029 -2.972 -0.416; H -0.923 -2.395 3.110; H -1.928 -1.241 2.175; H -0.492 -0.655 3.054", "notes_on_the_results": {"doubts": ["In ωB97M-V, Co(CO)2(NO)(NMe3) is a mixture of spins (⟨S²⟩ is 1.14, against 0.00 for a pure singlet), and no energy is corrected for that.", "In ωB97M-V, Co(CO)2(NO)(NMe3)⁺ at the neutral's structure is a mixture of spins (⟨S²⟩ is 1.45, against 0.75 for a pure doublet), and no energy is corrected for that.", "In B2GP-PLYP-D3(BJ), Co(CO)2(NO)(NMe3)⁺ at the neutral's structure slid away from the electronic state that it started in."]}, "run_times": ["ωB97X-D3(BJ) relaxations of a neutral species, with its vibrations, and its single points in four functionals and with spin–orbit coupling, and its ions at that structure, its Hartree–Fock orbitals and its dipole in small fields, in PySCF (20 atoms): 1,967 s on 16 vCPUs (AMD EPYC).", "ωB97X-D3(BJ) single points of a neutral and its cation, with the neutral's Hartree–Fock orbitals and G0W0 levels, in PySCF (20 atoms): 954 s on 16 vCPUs (Intel Xeon)."]}